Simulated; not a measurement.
{"formula": "Ba2Ag5BiS6", "space_group": "C2/m", "property": "electronic permittivity and Born charges", "method": {"name": "HSE06 perturbation theory, with the ions held, on the structure from r²SCAN", "program": "dft", "known_error": "In our tests of HSE06 on 19 crystals without moments, the electronic permittivity was typically 2% from the measured one, and at worst 35% too low."}, "notes": ["The indices and the reflectance, at normal incidence, hold well below the gap and above the vibrations, and the polarisability is by Clausius and Mossotti's relation. A single permittivity is a mean over directions, and the single index and the reflectance follow from the mean electronic permittivity. The principal indices are listed lowest first, and the birefringence is their spread.", "Tensors have x along a and y in the plane of a and b, and a Born tensor is that of the atom at its site's listed position, with a row for each direction of the field. An element's sites are numbered in the structure's order.", "The values leave out spin–orbit coupling.", "The remaining notes are on the crystal's structure and ground state.", "r²SCAN puts Cu's and Ag's filled d levels too high, so such a compound's gap is typically 0.6 to 1.1 eV too narrow, and can close.", "With spin–orbit coupling a gap in r²SCAN is usually too narrow, so it needn't be nearer the real one than the gap without."], "caution": "Some of these results are doubtful; see the notes after them.", "values": {"electronic_permittivity": 7.13, "refractive_index": 2.67, "principal_refractive_indices": [2.559, 2.664, 2.785], "birefringence": 0.226, "reflectance_below_the_gap": 0.207, "electronic_polarisability_Å3_per_formula_unit": 53.2, "electronic_permittivity_tensor": [[6.68, 0, 0.37], [0, 7.09, 0], [0.37, 0, 7.63]], "born_charges_e": [{"site": "Ag1", "mean": 0.77, "tensor": [[0.97, 0, 0.42], [0, 0.35, 0], [0.14, 0, 0.99]]}, {"site": "Ag2", "mean": 1.03, "tensor": [[0.83, 0, -0.28], [0, 1.17, 0], [-0.23, 0, 1.11]]}, {"site": "Ag3", "mean": 1.3, "tensor": [[1.09, 0, 0.1], [0, 1.2, 0], [0.21, 0, 1.61]]}, {"site": "Ba", "mean": 2.94, "tensor": [[3.35, 0, 0.14], [0, 2.81, 0], [0.31, 0, 2.67]]}, {"site": "Bi", "mean": 5.2, "tensor": [[3.31, 0, 0.53], [0, 6.76, 0], [0.76, 0, 5.53]]}, {"site": "S1", "mean": -3.06, "tensor": [[-2.75, 0, 0.39], [0, -4.15, 0], [0.25, 0, -2.3]]}, {"site": "S2", "mean": -2.32, "tensor": [[-2.28, 0, -0.16], [0, -2.12, 0], [-0.28, 0, -2.55]]}, {"site": "S3", "mean": -2.88, "tensor": [[-2.38, 0, -0.66], [0, -2.45, 0], [-0.71, 0, -3.81]]}]}, "structure": {"cell": {"a": 13.857, "b": 4.235, "c": 11.358, "beta": 95.27}, "sites": [["Ag", "2a", 0, 0, 0], ["Ag", "4i", 0.018, 0, 0.2483], ["Ag", "4i", 0.3549, 0, 0.0381], ["Ba", "4i", 0.2535, 0, 0.7053], ["Bi", "2d", 0, 0.5, 0.5], ["S", "4i", 0.1305, 0, 0.4508], ["S", "4i", 0.1597, 0, 0.1002], ["S", "4i", 0.4131, 0, 0.2628]], "relaxed_in": "r²SCAN", "starting_structure": "a guess, made by putting other elements into another crystal's structure, and relaxing or resizing it with learned potentials"}, "ground_state": {"method": "r²SCAN", "program": "dft", "energy_above_hull_meV_per_atom": 0, "magnetic_order": "none"}, "notes_on_the_results": {"notes": ["Those differ slightly, which adds to the error of any difference between the runs, and can by itself fail a check.", "The field's first k-mesh was too coarse, so HSE06's response is from a finer one.", "The structure's stability wasn't tested in HSE06. In r²SCAN a vibration at Γ is imaginary, at 24i cm⁻¹."]}, "run_times": {"this_property": ["HSE06 single point (14 atoms, 15 k-points): 16 s on 16 vCPUs (AMD EPYC).", "HSE06 DFPT permittivity and Born charges with their ground state (14 atoms, 15 k-points): 14 min on 16 vCPUs (AMD EPYC).", "r²SCAN DFPT permittivity and Born charges with their ground state (14 atoms, 15 k-points): 58 s on 16 vCPUs (AMD EPYC).", "r²SCAN DFPT permittivity and Born charges with their ground state (14 atoms, 60 k-points, further k-points of its own for the field's response): 46 s on 16 vCPUs (AMD EPYC).", "HSE06 DFPT permittivity and Born charges with their ground state (14 atoms, 60 k-points, further k-points of its own for the field's response): 3.2 min on 32 vCPUs (AMD EPYC).", "Together these used 6.0 vCPU-hours."]}}